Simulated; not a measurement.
{"material": "amorphous Al₄₉Y₂₉Hf₂₂ oxide", "nominal_atomic_percent": {"Al": 18.77, "Hf": 8.43, "O": 61.69, "Y": 11.11}, "how_its_cells_were_made": "The learned potential PET-MAD-S 1.6 cooled 6 melts of about 100 atoms (starting temperature 4300 to 4400 K) at 94 to 98 K/ps, with its pressure corrected to DFT's, to 45% of their starting temperature, and then to 300 K in a few ps. VASP, in r²SCAN+rVV10 without spin, then relaxed each glass's atoms and volume at 0 K. Springs kept the hot anions from pairing. So fast a quench leaves more disorder than a real glass has, and the composition may really crystallise or unmix.", "cell": "Number 1 of 6. One cell's values scatter about the glass's.", "atoms_in_the_cell": {"Al": 19, "Hf": 8, "O": 61, "Y": 11}, "structure": {"method": "A learned potential's quench, last relaxed in r²SCAN+rVV10 by our DFT code.", "cubic_cell_side_angstrom": 10.674, "positions_angstrom": {"Al": [[0.19, 7.9, 4.23], [9.61, 5.92, 5.67], [0.1, 8.8, 9.71], [4.77, 6.46, 6.96], [3.02, 0.46, 3.24], [3.76, 0.04, 0.32], [5.39, 2.94, 6.81], [3.37, 6.11, 9.81], [0.33, 1.93, 2.93], [0.53, 10.37, 4.9], [1.56, 6.76, 1.5], [8.74, 3.81, 3.89], [10.38, 4.31, 1.57], [6.93, 4.69, 5.91], [8.12, 3.37, 8.45], [8.29, 9.69, 10.34], [4.08, 5.77, 2.35], [1.9, 10.46, 8.74], [5.81, 0.62, 4.51]], "Hf": [[8.22, 7.1, 8.2], [10.45, 5.26, 9.47], [6.05, 7.99, 1.25], [8.98, 7.19, 2.1], [6.02, 1.36, 9.7], [2.28, 5.03, 4.73], [0.84, 9.7, 1.64], [5.41, 3.14, 3.29]], "O": [[2.53, 0.41, 1.48], [2.9, 5.64, 0.91], [10.2, 9.69, 3.6], [10.1, 6.32, 7.33], [0.21, 5.79, 0.82], [6.44, 10.58, 8.41], [7.6, 0.47, 0.36], [1.41, 1.07, 4.08], [9.48, 9.02, 0.91], [7.19, 10.41, 5.09], [10.47, 0.89, 1.62], [1.51, 8.17, 0.38], [1.21, 8.78, 5.43], [4.69, 2.21, 8.17], [6.19, 6.64, 8.23], [4.85, 6.96, 10.62], [8.35, 5.07, 8.9], [9.22, 5.0, 2.69], [6.51, 1.43, 3.05], [7.04, 4.14, 4.23], [7.44, 6.43, 1.06], [5.29, 2.15, 5.26], [10.15, 0.48, 6.0], [9.05, 1.93, 8.18], [2.52, 6.54, 3.11], [7.52, 8.62, 2.63], [6.96, 3.06, 9.73], [9.54, 4.17, 5.41], [4.38, 10.35, 4.17], [9.81, 7.28, 9.56], [7.82, 6.13, 6.14], [5.26, 7.85, 5.91], [3.54, 10.26, 9.3], [8.23, 8.55, 6.87], [0.63, 6.26, 5.03], [5.21, 4.39, 1.62], [5.02, 7.23, 2.82], [3.17, 6.38, 5.86], [1.02, 3.49, 2.46], [1.19, 8.94, 8.26], [1.99, 3.68, 6.11], [3.98, 4.61, 3.76], [0.91, 10.42, 10.25], [1.74, 5.72, 9.05], [0.21, 3.68, 8.32], [0.32, 7.61, 2.5], [9.4, 9.93, 9.05], [5.21, 4.75, 6.44], [4.55, 1.62, 0.28], [5.1, 9.62, 0.59], [3.76, 2.08, 2.96], [3.67, 7.15, 8.26], [9.16, 7.21, 4.28], [4.17, 4.54, 9.53], [1.46, 1.29, 7.97], [9.77, 3.63, 0.1], [7.2, 8.37, 9.96], [7.16, 3.29, 6.96], [9.35, 2.23, 3.5], [2.22, 9.43, 3.14], [1.8, 2.72, 10.28]], "Y": [[10.56, 1.73, 9.9], [1.52, 7.14, 7.23], [3.12, 3.2, 1.08], [6.22, 5.12, 10.24], [7.2, 8.2, 5.0], [3.57, 8.2, 4.36], [5.21, 8.71, 8.95], [2.61, 3.32, 8.39], [8.38, 0.26, 2.55], [8.36, 0.01, 7.16], [0.09, 2.5, 6.53]]}}, "density": {"method": "The volume that VASP's r²SCAN+rVV10 gave after the learned potential's quench.", "known_error": "It was 4% from the measured density (root mean square) in 45 oxide glasses and dense films.", "g_per_cm3": 5.32}, "thermal_conductivity": {"method": "Calculated by the harmonic theory of Allen and Feldman, in r²SCAN+rVV10 without spin, by our plane-wave PAW DFT code. That relaxed the cell's atoms again at its volume, to 0.003 eV/Å, and found its force constants by perturbation theory, at 500 eV and Γ. They were interpolated to 4×4×4 wavevectors, with the long-ranged forces of the Born charges. A mode's diffusivity sums its couplings to the others by the heat flux, and we gave that sum's delta function a Gaussian's standard deviation of 1.3 meV, which is four spacings of the lower half of the modes. The modes have Bose–Einstein statistics, and the structure is frozen at every temperature. Anharmonicity, the long free paths of sound waves, any electrons' heat and a film's interfaces are left out.", "known_error": "It usually reads low, and it failed its check on films. For about 55 bulk oxide glasses at room temperature, it gave a median 0.8 of the measured value, and 0.65 to 1.1 for eight in ten. About a quarter of those were measured as diffusivities, which we multiplied by our own heat capacities. For 19 oxide and nitride films the median was 0.8 too, but that range was 0.5 to 1.6, and it predicted the changes between one laboratory's films no better than assuming none. In–Zn and In–Ga–Zn oxides read 0.45 to 0.75, and no oxide of Hf or Zr could be checked. Other temperatures are nearly unchecked, and the cold values can be much lower still, as Si₃N₄'s was at 100 K.", "at_300_k_w_per_m_k": 0.859, "along_x_y_and_z_at_300_k_w_per_m_k": [0.887, 0.891, 0.799], "by_temperature_w_per_m_k": {"100 K": 0.386, "150 K": 0.558, "200 K": 0.689, "250 K": 0.787, "300 K": 0.859, "400 K": 0.952, "500 K": 1.0, "600 K": 1.04}}, "dielectric_response": {"method": "Perturbation theory in r²SCAN+rVV10 by our DFT code, on a shifted 2×2×2 mesh, with the ions' part from the harmonic modes at Γ. One soft mode can dominate that part in a cell.", "known_error": "These weren't themselves checked against measurements. In 356 oxide cells both constants were a median 2% above those of a method in VASP, whose static constant erred by about 25% against measured oxides. That one was 1.6 to 1.8 times too high for five of nine films with much La or Zr, and only 0.4 to 0.6 of the four highest measured constants, those of Nb₂O₅, SrTa₂O₆, LaLuO₃ and a bismuth borate.", "electronic_dielectric_constant": 3.47, "static_dielectric_constant": 13.5, "mean_born_charges_e": {"Al": 2.76, "Hf": 4.66, "O": -2.15, "Y": 3.74}}, "run_times": ["r²SCAN+rVV10 relaxation, perturbation theory with a field and Allen–Feldman sums in our DFT code (99 atoms): 505 s on 16 vCPUs (AMD EPYC)."]}